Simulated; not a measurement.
{"formula": "InAlP2", "space_group": "P-4m2", "property": "a dopant's or impurity's charge states, levels and formation energy", "of": {"defect": "Gd on In's site"}, "series": ["Guests on In's site in InAlP2 (P-4m2)", "Gd on In's site in different crystals"], "results": {"r²SCAN": {"method": {"name": "r²SCAN supercell at one k-point, searched from several starting structures in PBEsol, corrected for its size, and set against HSE06's band edges, with the energies of the states that are stable or nearly so from a larger supercell of 96 atoms, with the 4f electrons of Gd held in the core, as many as Gd³⁺ has", "program": "VASP 6.6.1 for the supercells and the alignment of the band edges, and our DFT code for the host's permittivities, gap in HSE06 and competing phases, with our own scripts for the search, the relaxations and the size correction", "known_error": "As it's run here, against 16 measured levels of s and p elements on a site (12 in Si or Ge), this method was 0.09 eV off on average, or 7% of the gap (34% at worst), where guessing mid-gap is 31% off. That passed our mark. It gave no value for 2 more. The tests of the method as it's run here weren't blind: the calculation, and our rules for which values count, were refined after results on those cases had been seen, though nothing was fitted to them. Any level at which the 4f shell of Gd gains or loses an electron is missing, and so is any charge that needs one. Formation energies were checked only for 8 interstitial 3d metals in Si, and were 0.43 eV (16%) from measured ones on average, and mostly too low.", "formation_energies": "They are VASP's, all raised by 0.06 eV, which is our DFT code's difference from it on single points at a charge of 0, each with its own elements. That is because VASP's PAW files here are lighter."}, "values": {"host_band_gap_in_HSE06_eV": 2.27, "stable_charges": [0], "transition_levels": [], "formation_energy_with_fermi_level_at_valence_band_top_eV": {"0": 1.95}, "formation_energy_with_fermi_level_in_mid_gap_eV": 1.95, "growth_for_these_energies": {"favours_the_defect": "most", "chemical_potentials_from_elements_at_0_K_eV": {"In": -0.69}, "in_equilibrium_with": ["the phases into which the crystal would decompose, in its place", "solid InP from the Materials Project", "solid GdP from the Materials Project"]}}, "bader_charges": {"method": "Bader's partition of r²SCAN's density in our DFT code, on VASP's structures and spins, in units of e. They are usually much smaller than formal charges.", "by_the_cell's_charge": {"0": {"guest": 1.73, "atom_that_it_replaces": 0.97, "nearest_neighbours": [{"element": "P", "count": 4, "mean_charge": -1.78, "in_the_perfect_crystal": -1.58}]}}}, "second_code": {"method": "Our DFT code repeated the stable states in r²SCAN as single points on VASP's structures and spins, with its own PAW files and its own energies of the elements. It then searched each for a lower electronic state, with the spin free and the atoms held. The structures, the band edges, any change in a larger supercell and any hydrogen-like estimate are taken from the first calculation, so those aren't checked.", "formation_energy_from_the_elements_in_mid_gap": {"VASP_eV": -1.04, "dft_eV": -0.98, "difference_as_percent": 5.7}, "search_by_charge": {"0": "It found no state more than 0.05 eV lower."}}}, "HSE06": {"method": {"name": "HSE06 supercell at one k-point, with the atoms relaxed from where r²SCAN left them after a search in PBEsol, and corrected for its size, with r²SCAN's changes of energy in a larger supercell of 96 atoms, with the 4f electrons of Gd held in the core, as many as Gd³⁺ has", "program": "Our DFT code, after the semilocal runs in VASP 6.6.1, with our own scripts for the search, the relaxations and the size correction", "known_error": "As it's run here, against 18 measured levels of s and p elements on a site (13 in Si or Ge), this method was 0.08 eV off on average, or 9% of the gap (36% at worst), and mostly too high, where guessing mid-gap is 32% off. That passed our mark. The tests of the method as it's run here weren't blind: the calculation, and our rules for which values count, were refined after results on those cases had been seen, though nothing was fitted to them. Any level at which the 4f shell of Gd gains or loses an electron is missing, and so is any charge that needs one."}, "values": {"host_band_gap_eV": 2.27, "stable_charges": [0], "transition_levels": []}}, "DD-RSH-CAM": {"method": {"name": "DD-RSH-CAM supercell at one k-point, with the atoms relaxed from where r²SCAN left them after a search in PBEsol, and corrected for its size, with r²SCAN's changes of energy in a larger supercell of 96 atoms, with the 4f electrons of Gd held in the core, as many as Gd³⁺ has", "program": "Our DFT code, after the semilocal runs in VASP 6.6.1, with our own scripts for the search, the relaxations and the size correction", "known_error": "As it's run here, against 16 measured levels of s and p elements on a site (13 in Si or Ge), this method was 0.10 eV off on average, or 10% of the gap (42% at worst), and mostly too high, where guessing mid-gap is 31% off. That passed our mark. It gave no value for 2 more. The tests of the method as it's run here weren't blind: the calculation, and our rules for which values count, were refined after results on those cases had been seen, though nothing was fitted to them. Any level at which the 4f shell of Gd gains or loses an electron is missing, and so is any charge that needs one."}, "values": {"host_band_gap_eV": 2.37, "stable_charges": [0], "transition_levels": []}}}, "formation_energy_from_the_elements_in_mid_gap": {"about": "The guest comes from its element at 0 K, and any atom that it replaces returns to its own, so no compound limits their chemical potentials. The Fermi level is in the middle of HSE06's gap, and each method has its own lowest charge there. The elements have r²SCAN's structures and magnetic orders in each method, but for weak moments and moves worth under 0.05 eV, and any change that r²SCAN found in a larger supercell is added in each. Unless it's noted otherwise, the r²SCAN and rev-vdW-DF2 values are VASP's, shifted by our DFT code's difference from it on single points in r²SCAN. The HSE06 value comes from the same code and supercells as its levels, with no dispersion forces. The rev-vdW-DF2 value comes from single points in VASP on r²SCAN's structures and spins, at each charge within 0.5 eV of the lowest in r²SCAN. HSE06's and rev-vdW-DF2's formation energies haven't been checked against measurements. The 4f electrons of Gd are held in the core, in the metal too, which may move all these values alike by some tenths of an eV.", "r²SCAN": {"program": "VASP, shifted towards our DFT code", "charge": 0, "energy_eV": -0.98}, "HSE06": {"program": "our DFT code", "charge": 0, "energy_eV": -1.03, "by_charge_with_fermi_level_at_valence_band_top_eV": {"0": -1.03}}, "rev-vdW-DF2": {"program": "VASP, shifted towards our DFT code", "charge": 0, "energy_eV": -0.85}, "agreement": {"on_the_sign": "they agree", "spread_eV": 0.18, "spread_as_percent_of_the_mean_size": 19}}, "explaining_quantities": {"about": "These are for the first supercell, and the charges that came out stable, except those whose energy is only an estimate. Each functional relaxes from the last one's structure, and stops once it's predicted to gain under 8 meV more (16 in r²SCAN, after its first step), so distances may be a few hundredths of an Å off its own minimum, or still the last one's. One k-point can split bonds that should be equal, by as much as 6% for a soft centre in a narrow gap, and so a splitting of that size doesn't show a real distortion. A guest's move off its site may be false too. Orbitals are Kohn–Sham ones at the supercell's one k-point, which misses the band edges, and count from that functional's own valence-band top with no correction for the cell's charge, so they aren't transition levels. The nearest atoms needn't all be bonded.", "host_band_edges_on_r²SCAN's_structure_with_the_mean_potentials_aligned": {"r²SCAN": {"valence_band_top_eV": 0.0, "conduction_band_bottom_eV": 1.92}, "HSE06": {"valence_band_top_eV": -0.27, "conduction_band_bottom_eV": 2.0}}, "host_static_permittivity_in_r²SCAN_principal_values": [10.9, 10.9, 11.0], "r²SCAN": {"moments_and_shares": "within VASP's atomic spheres", "nearest_atoms_of_the_replaced_atom_Å": {"P": [2.54, 2.54, 2.54, 2.54]}, "by_charge": {"0": {"nearest_atoms_Å": {"P": [2.69, 2.7, 2.7, 2.7]}, "guest_off_its_site_Å": 0.03, "largest_move_of_a_host_atom_Å": 0.18, "the_cell's_moment_μB": 0, "highest_filled_orbital": {"eV": -0.37, "percent_on_the_guest": 7}, "lowest_empty_orbital": {"eV": 2.07, "percent_on_the_guest": 20}}}}, "HSE06": {"moments_and_shares": "Hirshfeld's and Voronoi's, in our DFT code", "nearest_atoms_of_the_replaced_atom_Å": {"P": [2.54, 2.54, 2.54, 2.54]}, "by_charge": {"0": {"nearest_atoms_Å": {"P": [2.67, 2.67, 2.67, 2.67]}, "guest_off_its_site_Å": 0.02, "largest_move_of_a_host_atom_Å": 0.15, "the_cell's_moment_μB": 0, "highest_filled_orbital": {"eV": -0.42, "percent_on_the_guest": 2}, "lowest_empty_orbital": {"eV": 2.45, "percent_on_the_guest": 7}}}}, "DD-RSH-CAM": {"moments_and_shares": "Hirshfeld's and Voronoi's, in our DFT code", "nearest_atoms_of_the_replaced_atom_Å": {"P": [2.54, 2.54, 2.54, 2.54]}, "by_charge": {"0": {"nearest_atoms_Å": {"P": [2.67, 2.67, 2.67, 2.67]}, "guest_off_its_site_Å": 0.02, "largest_move_of_a_host_atom_Å": 0.15, "the_cell's_moment_μB": 0, "highest_filled_orbital": {"eV": -0.41, "percent_on_the_guest": 2}, "lowest_empty_orbital": {"eV": 2.58, "percent_on_the_guest": 7}}}}}, "structure": {"host": {"relaxed_in": "r²SCAN", "relaxed_by": "our DFT code", "cell": {"a": 4.016, "c": 5.694}, "sites": [["In", "1a", 0, 0, 0], ["Al", "1c", 0.5, 0.5, 0.5], ["P", "2g", 0, 0.5, 0.2724]], "starting_structure": "a calculated one, made by putting other elements into a structure from the Materials Project or the Crystallography Open Database and relaxing it with the learned potential PET-OMat"}, "defect_in_r²SCAN": {"supercell_vectors_Å": [[-4.016, -8.033, -5.694], [4.016, -8.033, 5.694], [-8.033, 4.016, 5.694]], "the_16_nearest_atoms_from_the_guest_by_charge_Å": {"0": [["P", 0.01, -2.13, 1.65], ["P", 0.01, 2.13, 1.65], ["P", 2.11, 0.0, -1.69], ["P", -2.1, -0.01, -1.7], ["In", 0.01, 4.01, -0.03], ["In", 0.01, -4.01, -0.03], ["In", 4.02, 0.02, 0.0], ["In", -4.02, -0.01, -0.05], ["Al", -2.02, 2.04, 2.87], ["Al", -2.02, -2.04, 2.87], ["Al", 2.03, -2.04, 2.87], ["Al", 2.04, 2.04, 2.88], ["Al", -2.03, 2.02, -2.92], ["Al", -2.03, -2.03, -2.92], ["Al", 2.04, 2.02, -2.92], ["Al", 2.04, -2.02, -2.92]]}}}, "notes": {"on all the methods": ["Charges from +4 to −2 were calculated, in a supercell of 48 atoms whose images lie 10.6 Å apart. There, at one mean-value k-point, away from Γ, VASP relaxed 34 defect structures with PBEsol, and then, with r²SCAN, the best at each charge that the defect held. A relaxation stops, often at its first step in the second functional, once it is predicted to gain under 4 meV more in the first or 8 meV in the second (16 after its first step), and that gain is counted. One that runs out of steps may have up to 50 meV left. The size correction (after Kumagai and Oba) uses a static permittivity of 10.9 to 11.0 by axis. Of the structures in PBEsol, 4 began from random distortions, at a charge of 0. Where PBEsol left other forms near the best there, the lowest few were relaxed in r²SCAN too. Last, one in PBEsol began from the best structure of a nearby charge. That stage found no clearly lower state that is counted.", "The 4f electrons of Gd are held in the core, so any band edge, level or trapping that they would bring is left out.", "An electron that might trap itself beside it wasn't sought.", "Only the nearest neighbours are listed, so longer bonds may be left out.", "Every value leaves out spin–orbit coupling, which in r²SCAN narrows the host's gap by 0.05 eV (3%).", "The host was relaxed with its symmetry kept. On a coarser k-mesh that both codes took, VASP's gap with the supercell's PAW files differs from our DFT code's in HSE06 by +0.003 eV (+0.1%), and in DD-RSH-CAM by +0.011 eV (+0.5%).", "DD-RSH-CAM's share of exact exchange comes from the electronic permittivity in r²SCAN, and wasn't made self-consistent. Fitted to the screening in the random-phase approximation on r²SCAN's bands, its inverse range is 1.22 Å⁻¹.", "The search can still miss a lower structure. In 91 settled defects of a random sample, twelve further random starting structures at each charge that they held lowered the least energy at some Fermi level by over 0.1 eV in 11, in r²SCAN's first supercell. The median of those falls was 0.4 eV (17% of the gap), and the largest 1.9 eV. Counting unstable charges too, 27 of 424 states fell by over 0.1 eV. This record's values include no such further random structures.", "To scale any error here, 0.1 eV is 4.4% of this crystal's gap in HSE06. The tests and other runs of ours that the methods' notes cite mostly used earlier builds of the programs."], "on r²SCAN": ["Aligned by the mean electrostatic potential, HSE06's valence-band top lies 0.27 eV below r²SCAN's, and its conduction-band bottom 0.08 eV above r²SCAN's, whose gap is 1.92 eV with the supercell's settings. Unless it is said below, a deep level stays put while those edges move, so its depth changes by that edge's shift.", "With r²SCAN, VASP also relaxed the states that are stable or nearly so in a larger supercell, of 96 atoms whose images lie 13.9 Å apart, and corrected them likewise. That changed their energies by +0.08 eV at 0. The results include those changes, while the structures are the first cell's. Any other charge takes the change of the nearest one that was repeated. Counting from the valence-band top, the first cell alone gave no level in the gap.", "The defect is neutral at every Fermi level, with no level in the gap.", "At a charge of 0, it has 4 P at 2.70 Å, where In had 4 P at 2.54 Å.", "These energies put the crystal 14 meV per atom above its competing phases of other formulas, which is within the functional's error, so it is taken as level with them, which narrows the chemical potentials' range or fixes them.", "By these runs those charges are never stable, and in a larger cell the defect may not keep them.", "The chemical potentials rest on energies at 0 K in r²SCAN, by our DFT code, of the elements, the host and any competing phases, each relaxed within its symmetry and searched for lower magnetic states in small cells. Those phases were picked from lists of known and predicted crystals by earlier calculations and learned potentials' estimates, so one may have been missed. Unmeasured cells that seem to be only the host with a little of the guest weren't counted.", "The formation energy depends only on the difference between the two chemical potentials, and other pairs may give the same.", "In our DFT code's runs too the 4f electrons of Gd were held in the core, which can put a potential that is counted from the metal some tenths of an eV off."], "on HSE06": ["Our DFT code then relaxed the perfect cell and five of the defect's structures in HSE06, on the same lattice. The perfect cell's atoms hardly moved. The valence-band top and the gap of 2.27 eV are HSE06's by our DFT code for the crystal's own cell, whose atoms were relaxed likewise, but on a k-mesh and with its symmetry kept. That hardly changed the gap.", "At each structure's end our DFT code searched for a lower electronic state, with the net spin free. The atoms were held in that search, so it can miss a state that is lower only once they have moved. For the states that count it found none more than 0.03 eV lower.", "With r²SCAN, VASP also relaxed the states that are stable or nearly so in a larger supercell, of 96 atoms whose images lie 13.9 Å apart, and corrected them likewise. That changed their energies by +0.08 eV at 0. HSE06 wasn't run in that cell, and its energies at those charges are given the same changes. Any other charge takes the change of the nearest one that was repeated.", "The defect is neutral at every Fermi level, with no level found in the gap. No positive state was found to be stable in the gap. No negative state was found to be stable in the gap.", "Counting from the valence-band top, the study from r²SCAN's energies, in the same gap, has no level in the gap.", "At a charge of 0, it has 4 P at 2.67 Å, where In had 4 P at 2.54 Å.", "The defect's own relaxation in HSE06 gained 0.01 eV at +4, 0.02 eV at +3, 0.01 eV at +2, 0.02 eV at +1 and 0.01 eV at 0."], "on DD-RSH-CAM": ["Our DFT code then relaxed the perfect cell and five of the defect's structures in DD-RSH-CAM, on the same lattice. The perfect cell's atoms moved by up to 0.01 Å, which gained 0.00 eV, and the defect's structures were given the same moves beforehand. The valence-band top and the gap of 2.38 eV are DD-RSH-CAM's by our DFT code for the crystal's own cell, whose atoms were relaxed likewise, but on a k-mesh and with its symmetry kept. That hardly changed the gap. DD-RSH-CAM's share of exact exchange falls from 100% at short range to 12% at long range, which is the inverse of the crystal's electronic permittivity, and is half way between at 0.4 Å.", "At each structure's end our DFT code searched for a lower electronic state, with the net spin free. The atoms were held in that search, so it can miss a state that is lower only once they have moved. For the states that count it found none more than 0.03 eV lower.", "With r²SCAN, VASP also relaxed the states that are stable or nearly so in a larger supercell, of 96 atoms whose images lie 13.9 Å apart, and corrected them likewise. That changed their energies by +0.08 eV at 0. DD-RSH-CAM wasn't run in that cell, and its energies at those charges are given the same changes. Any other charge takes the change of the nearest one that was repeated.", "The defect is neutral at every Fermi level, with no level found in the gap. No positive state was found to be stable in the gap. No negative state was found to be stable in the gap.", "Counting from the valence-band top, the study from r²SCAN's energies, in HSE06's gap of 2.3 eV, has no level in the gap.", "At a charge of 0, it has 4 P at 2.67 Å, where In had 4 P at 2.54 Å.", "The defect's own relaxation in DD-RSH-CAM gained 0.01 eV at +4, 0.02 eV at +3, 0.01 eV at +2, 0.02 eV at +1 and 0.01 eV at 0."]}, "run_times": ["HSE06 single point, with a search for lower states, in our DFT code (48 atoms): 149 s on 8 vCPUs (AMD EPYC).", "HSE06 relaxation, with a search for lower states, in our DFT code, 6 runs (48 atoms): 114 to 451 s each on 8 vCPUs (AMD EPYC, Intel Xeon).", "HSE06 band edges of the host in our DFT code, 2 runs (4 atoms): 5 to 11 s each on 16 vCPUs (AMD EPYC, Intel Xeon).", "HSE06 relaxation of the host's own cell in our DFT code (4 atoms): 10 s on 8 vCPUs (Intel Xeon).", "DD-RSH-CAM single point, with a search for lower states, in our DFT code (48 atoms): 164 s on 8 vCPUs (AMD EPYC).", "DD-RSH-CAM relaxation, with a search for lower states, in our DFT code, 6 runs (48 atoms): 182 to 1,008 s each on 8 vCPUs (AMD EPYC, Intel Xeon).", "DD-RSH-CAM band edges of the host in our DFT code, 2 runs (4 atoms): 12 to 14 s each on 16 vCPUs (Intel Xeon).", "DD-RSH-CAM relaxation of the host's own cell in our DFT code (4 atoms): 28 s on 8 vCPUs (Intel Xeon).", "HSE06 single point of a reference in our DFT code, 2 runs (1 to 2 atoms): 19 to 26 s each on 8 vCPUs (AMD EPYC).", "r²SCAN single point, with a search for lower states, in our DFT code, 2 runs (48 atoms): 45 to 106 s each on 8 vCPUs (Intel Xeon).", "r²SCAN single point of a reference in our DFT code, 2 runs (1 to 2 atoms): 4 to 5 s each on 8 vCPUs (AMD EPYC)."]}